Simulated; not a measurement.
{"material": "Sr(111) on WSi₂(001) (molybdenum disilicide structure)", "family": "metal films on ceramics with which they would react", "design": {"metal": "Sr(111)", "substrate": "WSi2(001)"}, "interface": "Sr(111) on WSi₂(001) (molybdenum disilicide structure)", "metal_structure": "fcc", "model": "A clean film on a clean face, at 0 K. It is strained to a common cell with at least six of its atoms to a layer, and never to a smaller one or a multiple of that, even where the two lattices match, so it usually meets the face at many different sites. The work of adhesion is the work to part them, or twice the metal's surface energy if that is less. The contact angle follows from it by the Young–Dupré equation.", "method": "r²SCAN+rVV10 with PAW at 450 eV, in the DFT code. The learned potential PET-MAD searched for the face's reconstruction and the film's placing, and DFT relaxed the lowest that it found, with the ceramic's lower half held and the film's outer layers rigid. There is no dipole correction. Each material's crystal and surface energy, and an insulator's band edges, were calculated once beforehand, and aren't among this design's timed runs.", "check_against_measurements": {"summary": "This method failed its check. On 45 pairs that would react, changes in the work of adhesion were 1.3 J/m² from those of liquid drops, mostly read at second hand, where 0.45 was allowed and predicting none gives 0.94. Under half of the large changes had the right sign. The drops' works were divided by 0.78, for temperature. A real drop lies on the products of its reaction, while this film lies on the unreacted crystal. The angle was not scored, and the height and any barrier are unchecked.", "properties": {}}, "caution": "Some of these results are doubtful; see the notes after them.", "work_of_adhesion_J_per_m2": 0.86, "work_to_part_J_per_m2": 2.39, "work_to_part_before_sides_relax_J_per_m2": 2.79, "work_to_part_by_PET_MAD_J_per_m2": 1.91, "given_back_as_sides_relax_J_per_m2": {"film": 0.28, "ceramic": 0.11}, "contact_angle_degrees": 0, "metal_surface_energy_J_per_m2": 0.43, "ceramic_surface_energy_mean_of_both_faces_J_per_m2": 2.97, "first_layer_above_highest_ceramic_atom_angstrom": 2.17, "first_layer_to_nearest_ceramic_atom": {"Sr–Si": {"least_angstrom": 2.95, "mean_angstrom": 3.01, "film_atoms": 7, "film_atoms_near_the_least": 7, "near_means_within_angstrom": 0.35}, "Sr–W": {"least_angstrom": 3.59, "mean_angstrom": 3.63, "film_atoms": 7, "film_atoms_near_the_least": 7, "near_means_within_angstrom": 0.35}}, "in_the_top_angstrom_of_a_cell_of_the_bare_face": "1 Si", "area_angstrom2": 113.0, "film_principal_strains": [0.0569, -0.0411], "angle_as_laid_between_film_shortest_in_plane_bond_and_face_shortest_repeat_degrees": 12.5, "k_mesh": [6, 1, 1], "crystals": ["WSi₂ is indexed in I4/mmm, with a = 3.205 Å, c = 7.796 Å, as DFT relaxed it. It started from the Crystallography Open Database's entry 1532195, which PET-MAD relaxed first."], "structure_relaxed_by_PET_MAD": {"cell_angstrom": [[3.205, 3.205, 0.0], [-16.027, 19.233, 0.0], [0.0, 0.0, 34.36]], "elements": ["Si", "Si", "Si", "Si", "Si", "Si", "Si", "Si", "Si", "Si", "Si", "W", "W", "W", "W", "W", "W", "W", "W", "W", "W", "W", "Si", "Si", "Si", "Si", "Si", "Si", "Si", "Si", "Si", "Si", "Si", "Si", "Si", "Si", "Si", "Si", "Si", "Si", "Si", "Si", "Si", "Si", "W", "W", "W", "W", "W", "W", "W", "W", "W", "W", "W", "Si", "Si", "Si", "Si", "Si", "Si", "Si", "Si", "Si", "Si", "Si", "Si", "Si", "Si", "Si", "Si", "Si", "Si", "Si", "Si", "Si", "Si", "W", "W", "W", "W", "W", "W", "W", "W", "W", "W", "W", "Si", "Si", "Si", "Si", "Si", "Si", "Si", "Si", "Si", "Si", "Si", "Sr", "Sr", "Sr", "Sr", "Sr", "Sr", "Sr", "Sr", "Sr", "Sr", "Sr", "Sr", "Sr", "Sr", "Sr", "Sr", "Sr", "Sr", "Sr", "Sr", "Sr", "Sr", "Sr", "Sr", "Sr", "Sr", "Sr", "Sr"], "positions_angstrom": [[-11.219, 17.63, 5.5], [-14.425, 17.63, 5.5], [-8.014, 14.424, 5.5], [-11.219, 14.424, 5.5], [-4.808, 11.219, 5.5], [-8.014, 11.219, 5.5], [-1.603, 8.013, 5.5], [-4.808, 8.013, 5.5], [1.602, 1.603, 5.5], [1.602, 4.808, 5.5], [-1.603, 4.808, 5.5], [-12.822, 16.027, 6.761], [-12.822, 19.233, 6.761], [-9.616, 12.822, 6.761], [-9.616, 16.027, 6.761], [-6.411, 9.616, 6.761], [-6.411, 12.822, 6.761], [-3.206, 6.411, 6.761], [-3.206, 9.616, 6.761], [-0.0, 0.0, 6.761], [-0.0, 3.206, 6.761], [-0.0, 6.411, 6.761], [-11.219, 17.63, 8.028], [-14.424, 17.63, 8.028], [-8.014, 14.424, 8.028], [-11.219, 14.424, 8.028], [-4.808, 11.219, 8.028], [-8.014, 11.219, 8.028], [-1.603, 8.014, 8.028], [-4.808, 8.014, 8.028], [1.603, 1.603, 8.028], [1.603, 4.808, 8.028], [-1.603, 4.808, 8.028], [-12.822, 16.027, 9.328], [-12.822, 19.233, 9.328], [-9.616, 12.822, 9.328], [-9.616, 16.027, 9.328], [-6.411, 9.616, 9.328], [-6.411, 12.822, 9.328], [-3.205, 6.411, 9.328], [-3.205, 9.616, 9.328], [0.0, 0.0, 9.328], [0.0, 3.206, 9.328], [-0.0, 6.411, 9.328], [-11.219, 17.63, 10.631], [-14.424, 17.63, 10.631], [-8.014, 14.424, 10.631], [-11.219, 14.424, 10.631], [-4.808, 11.219, 10.631], [-8.014, 11.219, 10.631], [-1.603, 8.014, 10.631], [-4.808, 8.014, 10.631], [1.603, 1.603, 10.631], [1.603, 4.808, 10.631], [-1.603, 4.808, 10.631], [-12.821, 16.029, 11.938], [-12.825, 19.238, 11.929], [-9.614, 12.821, 11.937], [-9.615, 16.028, 11.914], [-6.414, 9.621, 11.931], [-6.403, 12.816, 11.928], [-3.199, 6.407, 11.931], [-3.205, 9.617, 11.947], [0.008, -0.006, 11.929], [0.003, 3.204, 11.944], [-0.004, 6.417, 11.929], [-11.222, 17.633, 13.253], [-14.415, 17.62, 13.273], [-8.008, 14.419, 13.247], [-11.219, 14.424, 13.254], [-4.802, 11.212, 13.282], [-8.019, 11.224, 13.272], [-1.612, 8.023, 13.279], [-4.809, 8.015, 13.268], [1.6, 1.605, 13.278], [1.607, 4.804, 13.259], [-1.591, 4.797, 13.275], [-12.823, 16.03, 14.545], [-12.811, 19.222, 14.498], [-9.613, 12.82, 14.54], [-9.617, 16.028, 14.455], [-6.416, 9.622, 14.5], [-6.419, 12.831, 14.496], [-3.205, 6.411, 14.497], [-3.207, 9.619, 14.569], [3.215, 3.197, 14.496], [0.005, 3.202, 14.56], [0.002, 6.409, 14.491], [-11.163, 17.577, 15.802], [-14.471, 17.676, 15.875], [-8.063, 14.478, 15.785], [-11.219, 14.42, 15.822], [-4.882, 11.292, 15.877], [-7.964, 11.17, 15.87], [-1.532, 7.944, 15.877], [-4.81, 8.018, 15.807], [1.679, 1.525, 15.874], [1.62, 4.795, 15.783], [-1.66, 4.868, 15.868], [-3.564, 16.374, 18.101], [-3.007, 12.614, 18.129], [-19.468, 25.874, 18.136], [-9.295, 22.108, 18.133], [-9.604, 15.998, 18.037], [-15.737, 25.352, 18.105], [-13.056, 22.658, 18.112], [-6.637, 16.229, 21.646], [-2.488, 15.279, 21.915], [-17.666, 30.45, 21.984], [-11.706, 21.289, 21.885], [-7.589, 20.377, 21.951], [-16.812, 26.399, 21.927], [-12.668, 25.463, 21.672], [-5.661, 18.445, 25.358], [-4.745, 14.324, 25.358], [-3.829, 10.203, 25.358], [-10.698, 23.482, 25.358], [-9.782, 19.361, 25.358], [-15.735, 28.519, 25.358], [-14.819, 24.398, 25.358], [-3.982, 16.766, 28.86], [-3.066, 12.645, 28.86], [-18.177, 27.756, 28.86], [-9.019, 21.803, 28.86], [-8.103, 17.682, 28.86], [-14.056, 26.84, 28.86], [-13.14, 22.719, 28.86]]}, "structure_relaxed_by_DFT": {"cell_angstrom": [[3.205, 3.205, 0.0], [-16.027, 19.233, 0.0], [0.0, 0.0, 34.36]], "elements": ["Si", "Si", "Si", "Si", "Si", "Si", "Si", "Si", "Si", "Si", "Si", "W", "W", "W", "W", "W", "W", "W", "W", "W", "W", "W", "Si", "Si", "Si", "Si", "Si", "Si", "Si", "Si", "Si", "Si", "Si", "Si", "Si", "Si", "Si", "Si", "Si", "Si", "Si", "Si", "Si", "Si", "W", "W", "W", "W", "W", "W", "W", "W", "W", "W", "W", "Si", "Si", "Si", "Si", "Si", "Si", "Si", "Si", "Si", "Si", "Si", "Si", "Si", "Si", "Si", "Si", "Si", "Si", "Si", "Si", "Si", "Si", "W", "W", "W", "W", "W", "W", "W", "W", "W", "W", "W", "Si", "Si", "Si", "Si", "Si", "Si", "Si", "Si", "Si", "Si", "Si", "Sr", "Sr", "Sr", "Sr", "Sr", "Sr", "Sr", "Sr", "Sr", "Sr", "Sr", "Sr", "Sr", "Sr", "Sr", "Sr", "Sr", "Sr", "Sr", "Sr", "Sr", "Sr", "Sr", "Sr", "Sr", "Sr", "Sr", "Sr"], "positions_angstrom": [[-11.219, 17.63, 5.5], [-14.425, 17.63, 5.5], [-8.014, 14.424, 5.5], [-11.219, 14.424, 5.5], [-4.808, 11.219, 5.5], [-8.014, 11.219, 5.5], [-1.603, 8.013, 5.5], [-4.808, 8.013, 5.5], [1.602, 1.603, 5.5], [1.602, 4.808, 5.5], [-1.603, 4.808, 5.5], [-12.822, 16.027, 6.761], [-12.822, 19.233, 6.761], [-9.616, 12.822, 6.761], [-9.616, 16.027, 6.761], [-6.411, 9.616, 6.761], [-6.411, 12.822, 6.761], [-3.206, 6.411, 6.761], [-3.206, 9.616, 6.761], [-0.0, 0.0, 6.761], [-0.0, 3.206, 6.761], [-0.0, 6.411, 6.761], [-11.219, 17.63, 8.028], [-14.424, 17.63, 8.028], [-8.014, 14.424, 8.028], [-11.219, 14.424, 8.028], [-4.808, 11.219, 8.028], [-8.014, 11.219, 8.028], [-1.603, 8.014, 8.028], [-4.808, 8.014, 8.028], [1.603, 1.603, 8.028], [1.603, 4.808, 8.028], [-1.603, 4.808, 8.028], [-12.822, 16.027, 9.328], [-12.822, 19.233, 9.328], [-9.616, 12.822, 9.328], [-9.616, 16.027, 9.328], [-6.411, 9.616, 9.328], [-6.411, 12.822, 9.328], [-3.205, 6.411, 9.328], [-3.205, 9.616, 9.328], [0.0, 0.0, 9.328], [0.0, 3.206, 9.328], [0.0, 6.411, 9.328], [-11.219, 17.63, 10.631], [-14.424, 17.63, 10.631], [-8.014, 14.424, 10.631], [-11.219, 14.424, 10.631], [-4.808, 11.219, 10.631], [-8.014, 11.219, 10.631], [-1.603, 8.014, 10.631], [-4.808, 8.014, 10.631], [1.603, 1.603, 10.631], [1.603, 4.808, 10.631], [-1.603, 4.808, 10.631], [-12.822, 16.027, 11.941], [-12.825, 19.236, 11.94], [-9.616, 12.822, 11.94], [-9.617, 16.028, 11.926], [-6.415, 9.621, 11.94], [-6.407, 12.818, 11.939], [-3.2, 6.406, 11.941], [-3.207, 9.618, 11.953], [0.005, -0.006, 11.938], [0.001, 3.204, 11.951], [-0.006, 6.417, 11.94], [-11.219, 17.629, 13.249], [-14.422, 17.627, 13.271], [-8.015, 14.428, 13.245], [-11.22, 14.424, 13.246], [-4.809, 11.22, 13.279], [-8.014, 11.219, 13.27], [-1.611, 8.022, 13.276], [-4.809, 8.015, 13.265], [1.605, 1.6, 13.275], [1.605, 4.806, 13.256], [-1.596, 4.802, 13.273], [-12.825, 16.03, 14.537], [-12.808, 19.219, 14.497], [-9.613, 12.82, 14.531], [-9.619, 16.029, 14.441], [-6.418, 9.623, 14.493], [-6.424, 12.835, 14.493], [-3.205, 6.41, 14.492], [-3.208, 9.619, 14.555], [3.215, 3.195, 14.487], [0.004, 3.202, 14.547], [-0.001, 6.412, 14.487], [-11.149, 17.559, 15.802], [-14.526, 17.732, 15.922], [-8.089, 14.504, 15.785], [-11.219, 14.418, 15.834], [-4.937, 11.346, 15.926], [-7.911, 11.117, 15.918], [-1.493, 7.904, 15.922], [-4.815, 8.02, 15.792], [1.725, 1.48, 15.919], [1.615, 4.797, 15.767], [-1.707, 4.914, 15.915], [-3.586, 16.406, 18.089], [-2.985, 12.599, 18.115], [-19.488, 25.9, 18.116], [-9.262, 22.084, 18.131], [-9.612, 16.016, 18.034], [-15.726, 25.345, 18.078], [-13.065, 22.68, 18.082], [-6.635, 16.224, 21.624], [-2.497, 15.285, 21.878], [-17.658, 30.44, 21.941], [-11.711, 21.299, 21.855], [-7.588, 20.375, 21.917], [-16.792, 26.376, 21.885], [-12.658, 25.456, 21.633], [-5.661, 18.45, 25.337], [-4.745, 14.329, 25.337], [-3.83, 10.208, 25.337], [-10.698, 23.487, 25.337], [-9.782, 19.366, 25.337], [-15.735, 28.524, 25.337], [-14.82, 24.403, 25.337], [-3.982, 16.771, 28.839], [-3.066, 12.65, 28.839], [-18.178, 27.761, 28.839], [-9.019, 21.808, 28.839], [-8.103, 17.687, 28.839], [-14.056, 26.845, 28.839], [-13.14, 22.724, 28.839]]}, "work_of_adhesion_is_capped": "The calculated work to part is larger than the metal's own work of cohesion, so the work of adhesion is the latter. The work to part is the interface's, and a margin of under about 0.1 J/m² doesn't settle which would break first.", "notes_on_the_results": {"warnings": ["The first layer's atoms have moved sideways against one another by 1.2 Å in rms, so that layer has turned or rearranged under the rest of the film, and the results are for that structure. In PET-MAD this placing takes 1.91 J/m² to part, against a median of 1.88 for all 16.", "Relaxed from where they part, the two sides would give 2.61 J/m². The work to part is less, since a side lies lower when it's relaxed as it was first made.", "By PET-MAD's energies of known phases, these two would react, by 0.28 eV an atom. This is their contact before any new phase has grown."]}, "run_times": ["search of a film's placings with PET-MAD (127 atoms): 152 s on 16 vCPUs (AMD EPYC).", "r²SCAN+rVV10 relaxation of a slab, 5 runs (28 to 127 atoms): 32 to 562 s each on 16 vCPUs (AMD EPYC, Intel Xeon)."]}